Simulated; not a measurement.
{"formula": "CaNb(PO4)2", "space_group": "C2/m", "property": "magnetic ordering temperature, exchange couplings and magnons", "method": {"name": "r²SCAN fit to collinear orders' energies, with a classical Monte Carlo", "program": "The DFT code and UppASD 6.0.2", "known_error": "On insulators in our tests, it came within a quarter of the measured ordering temperature for 8 of 17, and was mostly too high."}, "notes": ["The couplings are from the energies of collinear orders, with the relaxed crystal held. 10 runs were made, in cells of up to 24 atoms. The k-meshes have 30 to 45 points.", "They are fitted to E = −Σ J e·e over pairs of unit vectors, so a positive J favours parallel spins. There are 5 couplings, out to 8.9 Å, which take in those of longer bonds. The fit has no separate term for 2 bonds within that reach, the shortest at 8.11 Å, so their couplings are either missing or taken in by others. They have as many terms as there are energies, so nothing tests the fit.", "The Curie–Weiss temperature is much rougher than an ordering temperature, and can have the wrong sign where couplings compete.", "A coupling's neighbours are the number of such pairs that an atom of its first site has, on average.", "With the same couplings, quantum spins S would have mean-field and Curie–Weiss temperatures (S + 1)/S times as large as these classical ones.", "The remaining notes are on the crystal's structure and ground state.", "r²SCAN can choose the wrong magnetic order, or give one to a crystal that really has none."], "caution": "Some of these results are doubtful; see the notes after them.", "values": {"neel_temperature_K": 5.7, "mean_field_temperature_K": 35, "curie_weiss_temperature_K": -33, "model_keeps_the_order": true, "magnon_bandwidth_meV": 18, "fastest_magnon_speed_km_per_s": 14, "mean_spins_with_what_they_induce_μB": {"Nb": 1.0}, "chief_couplings": [{"pair": "Nb–Nb", "distance_Å": 4.85, "neighbours": 4, "spins": "half opposed", "J_meV": 0.11}, {"pair": "Nb–Nb", "distance_Å": 5.33, "neighbours": 2, "spins": "opposed", "J_meV": -4.32}, {"pair": "Nb–Nb", "distance_Å": 7.14, "neighbours": 2, "spins": "opposed", "J_meV": -0.16}, {"pair": "Nb–Nb", "distance_Å": 8.53, "neighbours": 4, "spins": "half opposed", "J_meV": 0.0}, {"pair": "Nb–Nb", "distance_Å": 8.91, "neighbours": 4, "spins": "parallel", "J_meV": 0.0}]}, "structure": {"cell": {"a": 8.114, "b": 5.334, "c": 7.141, "beta": 91.82}, "sites": [["Ca", "2a", 0, 0, 0], ["Nb", "2c", 0, 0, 0.5], ["P", "4i", 0.3591, 0, 0.7352], ["O", "4i", 0.2369, 0, 0.563], ["O", "4i", 0.2766, 0, 0.9193], ["O", "8j", 0.0338, 0.26, 0.2833]], "relaxed_in": "r²SCAN", "starting_structure": "a calculated one from the Alexandria database"}, "ground_state": {"method": "r²SCAN", "program": "dft", "energy_above_hull_meV_per_atom": 48, "magnetic_order": "antiferromagnetic"}, "notes_on_the_results": {"notes": ["All of one atom's couplings add up to: Nb +8.96 meV. In such a sum each counts as positive where it favours this order. In the model, parallel spins lie 8.7 meV per spin above this order, with the structure held.", "In the model this order is stable against every small turn, so no spiral, canting or other order lies lower.", "In one direction its order has next to no stiffness, since its layers or chains are hardly coupled or since couplings cancel, and a lone layer or chain of such spins never quite orders. So the Monte Carlo's figure is only an estimate: the temperature at which the order spreads across the finite sample that was simulated, or across one of its layers. Whether and where the real crystal orders would depend on its anisotropy and on quantum fluctuations, which are left out.", "The magnons are from linear spin-wave theory without anisotropy. The long waves' speed in the slowest direction couldn't be settled.", "The remaining notes are on the crystal's structure and ground state.", "Without a U, the gap in r²SCAN of a compound with moments on an open d shell can be several times too narrow."]}, "run_times": {"this_property": ["r²SCAN single point, 8 runs (24 atoms, spin-polarised): from 8 s (36 k-points) to 10 s (32 k-points) on 16 vCPUs (AMD EPYC), summing to 75 s.", "r²SCAN single point, 2 runs (24 atoms, 30 k-points, spin-polarised): 22 to 23 s each on 4 vCPUs (AMD EPYC).", "UppASD, classical Heisenberg Monte Carlo temperature scan with the model's ground state and spin waves (2 spins and 16 couplings per cell, supercells of some thousands of spins): 25 s on 16 vCPUs (AMD EPYC).", "Together these used 30 vCPU-minutes."]}}